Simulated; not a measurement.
{"material": "amorphous Si₇₅Ca₂₅ oxynitride with 18% N", "nominal_atomic_percent": {"Ca": 9.6, "N": 11.09, "O": 50.53, "Si": 28.79}, "how_its_cells_were_made": "The learned potential PET-MAD-S 1.6 cooled 6 melts of about 102 atoms (starting temperature 3900 to 4500 K) at 85 to 99 K/ps, with its pressure corrected to DFT's, to 45% of their starting temperature, and then to 300 K in a few ps. VASP, in r²SCAN+rVV10 without spin, then relaxed each glass's atoms and volume at 0 K. Springs kept the hot anions from pairing. So fast a quench leaves more disorder than a real glass has, and the composition may really crystallise or unmix.", "cell": "Number 1 of 6. One cell's values scatter about the glass's.", "atoms_in_the_cell": {"Ca": 10, "N": 12, "O": 52, "Si": 30}, "structure": {"method": "A learned potential's quench, last relaxed in r²SCAN+rVV10 by our DFT code.", "cubic_cell_side_angstrom": 11.262, "positions_angstrom": {"Ca": [[2.37, 5.86, 3.35], [10.81, 7.76, 6.21], [3.72, 2.27, 2.65], [4.93, 7.75, 4.14], [5.88, 0.12, 0.44], [8.14, 1.95, 8.75], [1.91, 5.83, 8.67], [0.57, 2.05, 4.44], [9.72, 4.15, 0.58], [1.02, 9.55, 2.88]], "N": [[5.5, 2.4, 0.31], [3.49, 1.13, 9.88], [10.59, 6.95, 0.04], [2.36, 7.09, 10.78], [9.07, 3.83, 6.55], [4.64, 1.25, 6.93], [10.03, 8.71, 2.4], [6.82, 9.51, 10.18], [0.07, 2.55, 1.07], [6.87, 0.03, 7.98], [9.18, 6.26, 5.21], [4.21, 6.66, 1.71]], "O": [[1.18, 0.23, 0.22], [10.04, 5.83, 2.54], [0.46, 7.99, 9.17], [2.86, 3.09, 0.37], [0.45, 6.73, 4.4], [4.27, 5.42, 4.43], [0.91, 9.75, 7.46], [2.75, 7.97, 8.04], [1.9, 0.53, 5.97], [8.39, 0.51, 10.35], [8.27, 10.42, 3.57], [4.54, 3.22, 9.2], [7.9, 3.54, 10.38], [9.9, 1.38, 5.49], [7.38, 6.89, 9.85], [1.96, 3.79, 2.63], [3.22, 9.67, 6.2], [0.94, 1.15, 8.99], [8.06, 10.14, 1.05], [5.76, 3.39, 3.39], [6.42, 5.96, 3.1], [0.89, 4.95, 0.49], [4.79, 7.55, 6.28], [6.19, 11.08, 5.17], [7.74, 3.15, 1.6], [4.92, 7.49, 10.39], [4.08, 0.21, 1.88], [9.51, 7.31, 8.58], [2.2, 10.08, 9.67], [7.28, 1.94, 6.3], [6.75, 4.76, 5.38], [7.59, 5.92, 7.44], [2.67, 2.41, 7.51], [3.1, 2.41, 4.77], [0.7, 9.56, 5.01], [0.93, 7.21, 1.88], [4.01, 9.18, 0.78], [1.31, 3.81, 9.27], [9.63, 9.33, 10.28], [3.22, 9.16, 3.31], [10.99, 4.28, 4.76], [7.36, 8.56, 7.74], [0.16, 5.56, 7.14], [8.29, 2.82, 4.06], [6.74, 7.52, 1.01], [10.23, 0.06, 1.83], [4.91, 9.43, 8.21], [5.73, 9.8, 2.91], [6.63, 1.04, 2.82], [6.21, 5.0, 0.61], [0.28, 2.91, 6.96], [1.25, 0.69, 2.78]], "Si": [[9.19, 10.11, 2.24], [6.48, 9.76, 8.47], [8.34, 10.24, 10.7], [1.68, 10.18, 6.07], [1.42, 3.54, 1.13], [8.14, 5.25, 6.06], [10.48, 7.28, 1.8], [3.77, 7.56, 0.32], [6.27, 0.67, 6.58], [4.03, 1.89, 8.4], [1.64, 8.97, 8.69], [7.14, 2.59, 2.99], [0.33, 0.94, 1.47], [10.76, 4.29, 6.44], [1.15, 2.61, 8.29], [6.72, 10.87, 3.65], [4.09, 2.57, 10.72], [10.27, 7.89, 9.91], [5.73, 4.88, 4.16], [10.42, 5.78, 4.2], [6.77, 3.52, 0.26], [8.71, 2.4, 5.59], [7.9, 7.16, 8.35], [4.12, 9.93, 2.25], [6.45, 7.89, 10.71], [4.03, 8.6, 7.14], [5.83, 6.24, 1.58], [1.93, 0.37, 10.07], [1.06, 6.57, 0.36], [3.17, 1.57, 6.06]]}}, "density": {"method": "The volume that VASP's r²SCAN+rVV10 gave after the learned potential's quench.", "known_error": "It was 4% from the measured density (root mean square) in 45 oxide glasses and dense films.", "g_per_cm3": 2.61}, "thermal_conductivity": {"method": "Calculated by the harmonic theory of Allen and Feldman, in r²SCAN+rVV10 without spin, by our plane-wave PAW DFT code. That relaxed the cell's atoms again at its volume, to 0.003 eV/Å, and found its force constants by perturbation theory, at 500 eV and Γ. They were interpolated to 4×4×4 wavevectors, with the long-ranged forces of the Born charges. A mode's diffusivity sums its couplings to the others by the heat flux, and we gave that sum's delta function a Gaussian's standard deviation of 1.4 meV, which is four spacings of the lower half of the modes. The modes have Bose–Einstein statistics, and the structure is frozen at every temperature. Anharmonicity, the long free paths of sound waves, any electrons' heat and a film's interfaces are left out.", "known_error": "It usually reads low, and it failed its check on films. For about 55 bulk oxide glasses at room temperature, it gave a median 0.8 of the measured value, and 0.65 to 1.1 for eight in ten. About a quarter of those were measured as diffusivities, which we multiplied by our own heat capacities. For 19 oxide and nitride films the median was 0.8 too, but that range was 0.5 to 1.6, and it predicted the changes between one laboratory's films no better than assuming none. In–Zn and In–Ga–Zn oxides read 0.45 to 0.75, and no oxide of Hf or Zr could be checked. Other temperatures are nearly unchecked, and the cold values can be much lower still, as Si₃N₄'s was at 100 K.", "at_300_k_w_per_m_k": 0.869, "along_x_y_and_z_at_300_k_w_per_m_k": [0.852, 0.907, 0.849], "by_temperature_w_per_m_k": {"100 K": 0.446, "150 K": 0.613, "200 K": 0.726, "250 K": 0.808, "300 K": 0.869, "400 K": 0.953, "500 K": 1.01, "600 K": 1.04}}, "dielectric_response": {"method": "Perturbation theory in r²SCAN+rVV10 by our DFT code, on a shifted 2×2×2 mesh, with the ions' part from the harmonic modes at Γ. One soft mode can dominate that part in a cell.", "known_error": "These weren't themselves checked against measurements. In 356 oxide cells both constants were a median 2% above those of a method in VASP, whose static constant erred by about 25% against measured oxides. That one was 1.6 to 1.8 times too high for five of nine films with much La or Zr, and only 0.4 to 0.6 of the four highest measured constants, those of Nb₂O₅, SrTa₂O₆, LaLuO₃ and a bismuth borate.", "electronic_dielectric_constant": 2.68, "static_dielectric_constant": 7.09, "mean_born_charges_e": {"Ca": 2.37, "N": -2.06, "O": -1.77, "Si": 3.09}}, "run_times": ["r²SCAN+rVV10 relaxation, perturbation theory with a field and Allen–Feldman sums in our DFT code (104 atoms): 468 s on 16 vCPUs (AMD EPYC)."]}